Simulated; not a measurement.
{"formula": "Li2YUF8", "space_group": "I-4", "property": "refractive index and optical absorption", "method": {"name": "r²SCAN+U by independent particles, moved to HSE06's gap, without excitons, local fields, phonons or spin–orbit coupling", "program": "dft", "known_error": "We have no test on magnets, and in our tests on 54 other crystals with direct gaps over 1.2 eV, it missed the refractive index measured below the gap by 3% on average."}, "notes": ["In a magnet one shift for all transitions is crude, and those within an ion's own shell, which colour many such crystals, are missing. With uranium, spin–orbit coupling could lower the edge by anything from almost nothing to about 1.2 eV, and no value from this spectrum is corrected for that. If p, d or f levels of uranium form a band edge, spin–orbit coupling mixes them, which can brighten a weak or forbidden transition, though not one that parity forbids, and can shrink the spread between polarisations. r²SCAN+U misplaces the f levels of uranium, so the transitions from or to them are unreliable.", "Spin–orbit coupling, which is left out, splits a partly filled f shell, and may change the gap and this spectrum markedly.", "The onsets share the error of HSE06's gap. We have no test on such magnets, and in our tests on four magnetic dioxides of actinides HSE06 missed the measured gap by 0.3 eV on average.", "The remaining notes are on the crystal's structure and ground state.", "The ground state's moments on uranium are the spins alone, without the orbital moments that spin–orbit coupling brings. The real moments on uranium, and their order, may be quite different, or they may vanish.", "In our tests on UO₂, CeO₂ and CeF₃, the gap in r²SCAN+U was about 1 to 3 eV too narrow (against the measured gaps in Chen and Kaltsoyannis, J. Phys. Chem. C 126, 11426, 2022; Lukens et al., Chemical Science, 2023; and Itoh et al., Journal of Luminescence, 2009).", "With spin–orbit coupling a gap in r²SCAN+U is usually too narrow, so it needn't be nearer the real one than the gap without.", "r²SCAN+U can choose the wrong magnetic order, or give one to a crystal that really has none."], "caution": "The crystal's structure or ground state is in some doubt; see the notes after the results.", "structure": {"cell": {"a": 5.241, "c": 11.182}, "sites": [["Li", "2a", 0, 0, 0], ["Li", "2c", 0, 0.5, 0.25], ["Y", "2b", 0, 0, 0.5], ["U", "2d", 0, 0.5, 0.75], ["F", "8g", 0.146, 0.2237, 0.336], ["F", "8g", 0.1697, 0.7238, 0.9248]], "relaxed_in": "r²SCAN+U (U = 1 eV on uranium)", "starting_structure": "a calculated one from the Alexandria database"}, "values": {"refractive_index_at_long_wavelengths": 1.55, "electronic_permittivity": 2.4, "refractive_index_at_589_nm": 1.57, "refractive_index_at_589_nm_by_polarisation": {"across c": 1.56, "along c": 1.58}, "birefringence_at_long_wavelengths": 0.022, "birefringence_at_589_nm": 0.024, "abbe_number": 38, "onset_of_direct_absorption_at_1_per_μm_eV": 3.29, "onset_above_band_gap_eV": 0.09, "onset_of_direct_absorption_at_10_per_μm_eV": 3.92, "direct_absorption_at_589_nm_per_μm": 0, "efficiency_of_an_ideal_solar_cell_0.5_μm_thick_by_direct_absorption_percent": 1.2}, "ground_state": {"method": "r²SCAN+U", "program": "dft", "energy_above_hull_meV_per_atom": 35, "magnetic_order": "ferromagnetic", "kind_of_order_is_decided_in_this_method": false}, "notes_on_the_results": {"notes": ["Every transition is moved up by 0.77 eV, which makes the least direct gap 3.21 eV, as in HSE06. That is also its band gap, to within 0.02 eV.", "The transition across r²SCAN+U's least direct gap, at Γ, is forbidden or nearly so: its Kane energy 2|p|²/m is under 0.01 eV. No transition at that point up to 3.0 eV higher has a mean Kane energy of 1 eV.", "Some polarisation reaches 1 per μm at 3.28 eV, and each has done so by 3.38 eV. But they don't all reach it at once until 3.87 eV. By axis, it is first reached at 3.28 eV across c and 3.37 eV along c.", "Up to 10 eV, the mean ε₂, smoothed by 0.1 eV, has peaks of 0.70 at 4.0 eV and 0.36 at 6.7 eV.", "The remaining notes are on the crystal's structure and ground state.", "The magnetic order is undecided, since the lowest states are too close to rank with confidence.", "The gap depends on the order: in r²SCAN+U and on the same k-points, another state, with opposed spins and no net moment, has a gap that is 0.08 eV wider."]}, "run_times": {"this_property": ["HSE06 single point, 2 runs (12 atoms, 4×4×4 k-mesh, spin-polarised): 80 s to 4.2 min each on 16 vCPUs (Intel Xeon).", "PBEsol+U single point, 2 runs (12 atoms, 16 k-points, spin-polarised): 9 to 10 s each on 4 vCPUs (Intel Xeon).", "PBEsol+U search for the lowest filling of the orbitals (12 atoms, 16 k-points, spin-polarised, light settings): 46 s on 4 vCPUs (Intel Xeon).", "r²SCAN+U single point with independent-particle optics, 2 runs (12 atoms, 256 k-points, spin-polarised): 1.8 min (1 k-point for the optics, 35 empty bands) and 12 min (52 empty bands, k·p interpolation between the k-points) on 4 vCPUs (Intel Xeon).", "Together these used 2.5 vCPU-hours."]}}